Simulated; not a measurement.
{"material": "amorphous Ge₂₀Se₇₃S₇", "family": "infrared chalcogenide glasses", "design": {"base": "Se", "second": "Ge", "second_percent": 20, "third": "S", "third_percent": 7, "fourth": null, "fourth_percent": 0}, "nominal_atomic_percent": {"Ge": 20.0, "S": 7.0, "Se": 73.0}, "method": "One cell of this glass, which learned potentials quenched from the melt and DFT then relaxed. One cell's values scatter about the glass's. The melts were cooled under a load, which was chosen to bring six trial glasses near their measured densities. So fast a quench leaves more disorder than a real glass has, and the composition may really crystallise or unmix. VASP then calculated the cells in r²SCAN+rVV10 at one k-point, without spin. A cell counts as relaxed if no force is over 0.15 eV/Å. A learned potential proposes how the ions follow a strain or a field, and directions in which it slides are pinned. That can leave one cell's modulus a fifth too high. The moduli are Voigt's averages, an upper bound. Neighbours are counted within 0.4 Å of the sum of their covalent radii but not across four-membered rings, and their means are over the atoms. The mean bond length averages each kind of bond's median. The formation energy is from the elements' crystals and molecules, whose runs had their own cutoff and k-meshes, with no correction. The electrons' responses are plain r²SCAN's. The spectrum is of independent electrons on a finer mesh, with the empty bands raised by HSE06's shift. Tauc's line is fitted where α is 100,000 to 400,000 per cm. The index is at 1550 nm, from that spectrum alone. The index leaves out the defects' absorption, below the Tauc gap or under 0.25 eV in r²SCAN. A nearly gapless cell's index can be a fifth from the others'.", "check_against_measurements": {"summary": "Against measurements on chalcogenide films and glasses, this method's mean error, and its root-mean-square error in a change, were: density 3% low and 4% (32 cases, and 1 with no value); Young's modulus 14% low and 20% (32 cases); index 7% high and 11% (18 cases); dielectric constant κ 4% high and 24% (8 cases, and 2 with no value); Tauc gap 22% low and 29% (27 cases). Over amorphous materials of all sorts, they were 1% high and 2% for 50 bond lengths, and 1% high and 13% for 53 coordination numbers. Between like materials the Tauc gap did no better than predicting no change. There were too few cases to judge dielectric constant κ. No formation energy or thermal conductivity was compared.", "properties": {"density": {"bar": "met", "least_change_taken_as_resolved": "10%"}, "Young's modulus": {"bar": "missed, with an error in a change of 20%, against a bar of 13% and 44% for predicting no change", "least_change_taken_as_resolved": "22%"}, "refractive index": {"bar": "missed, with an error in a change of 11%, against a bar of 3.5% and 22% for predicting no change", "least_change_taken_as_resolved": "13%"}, "mean bond length": {"bar": "missed, with an error in a change of 2.7% among films, against a bar of 2% and 22% for predicting no change", "least_change_taken_as_resolved": "4%"}, "mean coordination number": {"bar": "missed, with an error in a change of 13% (15% among films), against a bar of 10% and 69% for predicting no change", "least_change_taken_as_resolved": "17%"}}, "failed": {"Tauc gap, between like materials": "an error in a change of 29%, against a bar of 9% and 24% for predicting no change"}}, "atoms_in_the_cell": {"Ge": 20, "S": 7, "Se": 73}, "density_g_per_cm3": 4.036, "youngs_modulus_gpa": 11.764, "mean_coordination": 2.4, "mean_bond_length_angstrom": 2.356, "formation_energy_ev_per_atom": -0.103, "bulk_modulus_gpa": 11.224, "shear_modulus_gpa": 4.438, "failures": [], "structure_from_the_learned_potential": {"cubic_cell_side_angstrom": 14.553, "positions_angstrom": {"Ge": [[6.451, 10.329, 3.342], [4.162, 12.513, 4.67], [9.145, 5.167, 0.22], [7.332, 0.307, 13.382], [11.474, 9.813, 10.684], [1.514, 4.088, 2.929], [11.978, 3.327, 13.187], [6.93, 3.659, 6.547], [4.011, 3.919, 11.554], [0.314, 8.867, 6.425], [13.446, 14.533, 9.206], [0.38, 12.146, 7.087], [8.18, 10.809, 10.944], [4.538, 0.253, 11.324], [4.322, 2.671, 4.451], [9.369, 9.854, 2.774], [14.148, 3.757, 0.632], [1.905, 9.813, 3.222], [4.651, 6.997, 9.795], [12.731, 10.874, 2.505]], "S": [[5.915, 6.257, 0.884], [1.271, 9.355, 8.385], [3.268, 1.996, 10.667], [13.842, 10.711, 5.747], [11.576, 9.963, 8.432], [4.591, 8.029, 7.799], [12.094, 2.916, 0.831]], "Se": [[1.12, 2.192, 1.538], [3.364, 3.014, 6.638], [3.871, 12.976, 9.962], [3.571, 0.818, 3.104], [13.305, 2.571, 4.677], [6.689, 5.788, 9.818], [10.76, 0.491, 4.959], [8.214, 11.901, 3.216], [11.036, 13.796, 3.058], [0.029, 9.598, 1.766], [0.733, 3.734, 5.137], [10.303, 4.95, 12.719], [9.178, 1.51, 14.322], [11.514, 1.295, 11.995], [11.322, 9.783, 4.099], [2.822, 5.582, 10.308], [6.883, 0.564, 11.058], [3.05, 9.132, 12.688], [1.954, 8.142, 4.89], [5.07, 10.575, 1.426], [6.66, 2.508, 4.488], [6.617, 11.314, 12.671], [11.22, 0.527, 8.466], [14.318, 10.328, 12.768], [3.798, 4.624, 3.165], [4.893, 6.584, 6.183], [13.334, 13.146, 2.963], [7.94, 3.188, 0.89], [7.615, 6.905, 14.144], [2.455, 11.053, 7.54], [13.983, 4.175, 8.723], [0.609, 6.051, 8.05], [10.472, 5.523, 8.956], [9.208, 3.567, 9.357], [4.046, 6.214, 14.262], [4.86, 8.917, 11.265], [6.774, 10.294, 9.104], [12.412, 5.16, 10.182], [9.586, 12.653, 10.398], [13.868, 12.208, 9.201], [0.68, 0.933, 7.965], [2.062, 12.142, 3.581], [8.236, 10.294, 7.243], [3.64, 13.954, 6.525], [13.287, 8.567, 11.586], [8.952, 2.631, 7.241], [3.31, 4.029, 13.825], [0.186, 5.703, 1.84], [13.409, 7.062, 6.759], [5.27, 13.421, 8.132], [9.915, 9.506, 0.501], [10.342, 6.024, 2.111], [7.942, 12.655, 14.049], [3.643, 8.803, 1.917], [11.488, 12.022, 11.617], [10.698, 13.502, 6.838], [4.044, 14.139, 13.557], [5.272, 2.856, 8.018], [7.185, 6.016, 6.196], [5.195, 10.52, 5.33], [9.989, 4.244, 3.696], [5.399, 13.906, 3.154], [9.459, 8.862, 11.452], [0.162, 14.266, 6.023], [11.709, 4.294, 5.198], [14.193, 4.108, 12.853], [7.706, 8.317, 3.443], [13.746, 0.742, 11.434], [5.44, 1.237, 14.48], [9.926, 8.749, 7.639], [1.711, 10.854, 11.64], [11.452, 11.294, 0.528], [6.318, 4.477, 11.72]]}}, "structure_relaxed_by_dft": {"cubic_cell_side_angstrom": 14.52, "positions_angstrom": {"Ge": [[6.446, 10.302, 3.333], [4.212, 12.505, 4.681], [9.064, 5.226, 0.129], [7.288, 0.334, 13.374], [11.476, 9.814, 10.658], [1.555, 4.089, 2.897], [11.907, 3.32, 13.126], [6.93, 3.582, 6.571], [3.982, 3.905, 11.544], [0.269, 8.89, 6.4], [13.508, 0.003, 9.228], [0.483, 12.157, 7.092], [8.15, 10.737, 10.887], [4.475, 0.232, 11.307], [4.322, 2.623, 4.454], [9.366, 9.815, 2.732], [14.091, 3.804, 0.615], [1.924, 9.802, 3.239], [4.586, 6.996, 9.829], [12.725, 10.843, 2.494]], "S": [[5.899, 6.391, 0.836], [1.251, 9.332, 8.382], [3.196, 1.983, 10.666], [13.817, 10.777, 5.753], [11.597, 9.99, 8.406], [4.555, 7.941, 7.766], [12.026, 2.96, 0.814]], "Se": [[1.092, 2.217, 1.49], [3.342, 3.056, 6.615], [3.775, 12.93, 9.944], [3.492, 0.748, 3.17], [13.254, 2.547, 4.69], [6.643, 5.828, 9.835], [10.738, 0.453, 5.015], [8.23, 11.867, 3.198], [11.026, 13.77, 3.073], [0.078, 9.602, 1.752], [0.73, 3.727, 5.096], [10.198, 4.9, 12.591], [9.074, 1.579, 14.401], [11.517, 1.255, 11.976], [11.316, 9.742, 4.073], [2.763, 5.576, 10.348], [6.816, 0.561, 11.042], [3.03, 9.262, 12.72], [1.963, 8.15, 4.931], [5.061, 10.523, 1.402], [6.654, 2.425, 4.508], [6.595, 11.324, 12.608], [11.272, 0.526, 8.519], [14.269, 10.41, 12.733], [3.859, 4.572, 3.12], [4.92, 6.457, 6.208], [13.313, 13.128, 2.917], [7.782, 3.317, 0.844], [7.572, 7.005, 14.018], [2.51, 10.957, 7.557], [13.906, 4.146, 8.527], [0.536, 6.072, 7.945], [10.368, 5.44, 8.926], [9.108, 3.505, 9.402], [4.003, 6.222, 14.245], [4.848, 8.888, 11.339], [6.775, 10.043, 9.066], [12.368, 5.087, 10.069], [9.534, 12.577, 10.288], [13.926, 12.199, 9.208], [0.767, 0.997, 8.001], [2.073, 12.115, 3.649], [8.259, 10.149, 7.222], [3.943, 14.084, 6.48], [13.264, 8.581, 11.638], [8.898, 2.478, 7.32], [3.364, 4.003, 13.848], [0.228, 5.734, 1.83], [13.281, 7.111, 6.697], [5.307, 13.226, 8.178], [9.923, 9.488, 0.446], [10.277, 6.062, 2.021], [7.929, 12.646, 14.002], [3.651, 8.755, 1.944], [11.407, 12.02, 11.587], [10.708, 13.461, 6.909], [3.989, 14.038, 13.532], [5.234, 2.843, 8.027], [7.229, 5.931, 6.185], [5.24, 10.498, 5.354], [9.926, 4.257, 3.583], [5.342, 13.838, 3.021], [9.465, 8.803, 11.383], [0.296, 14.289, 6.052], [11.623, 4.239, 5.128], [14.105, 4.171, 12.796], [7.688, 8.277, 3.406], [13.769, 0.722, 11.487], [5.359, 1.17, 14.486], [10.018, 8.674, 7.62], [1.699, 10.916, 11.573], [11.463, 11.274, 0.502], [6.279, 4.475, 11.708]]}}, "run_times": ["melt and quench on a learned NEP in LAMMPS, and an anneal on PET-MAD-S 1.6, 6 runs (100 atoms): 1,062 to 1,109 s each on 4 vCPUs (AMD EPYC).", "r²SCAN+rVV10 relaxation in VASP, 6 runs (100 atoms): 671 to 1,289 s each on 16 vCPUs (AMD EPYC, Intel Xeon).", "r²SCAN response to a field in VASP, 4 runs (100 atoms): 1,741 to 2,707 s each on 16 vCPUs (AMD EPYC).", "r²SCAN+rVV10 force constants in VASP, 4 runs (100 atoms): 553 to 916 s each on 16 vCPUs (AMD EPYC, Intel Xeon).", "r²SCAN+rVV10 elastic constants in VASP, 6 runs (100 atoms): 921 to 1,697 s each on 16 vCPUs (AMD EPYC, Intel Xeon).", "HSE06 levels in VASP, 4 runs (100 atoms): 236 to 275 s each on 16 vCPUs (AMD EPYC, Intel Xeon).", "r²SCAN optical spectrum in VASP, 4 runs (100 atoms): 557 to 936 s each on 16 vCPUs (AMD EPYC)."]}